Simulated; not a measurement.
{"formula": "CrFeRu2", "space_group": "P4/mmm", "property": "Bader charges", "method": {"name": "r²SCAN, with Bader's analysis of the density", "program": "our DFT code", "known_error": "In our tests on over 100 crystals, our DFT code's and VASP's mean charges of an element differed by 0.01 e in the median, and by about 0.3 e at most, in perchlorates, where our DFT code's match a calculation with all the electrons."}, "notes": ["A Bader charge is not an oxidation state: in a salt it's usually smaller, and in an alloy it also counts how the atoms share the space.", "Our own script averages the atoms' charges, and gives any maximum of the density on a bond between two like atoms of a non-metal or metalloid to those atoms.", "Electrons between the atoms, as in an electride, count as an atom's unless the density has a maximum there.", "The remaining notes are on the crystal's structure and ground state.", "r²SCAN puts the magnetic metals Cr, Fe and Co too low in energy beside many of their compounds, so one that has been made can seem unstable, most of all where that element is among its competing phases.", "r²SCAN can give a metal moments that are too large, or that the real one lacks, and can choose the wrong order."], "structure": {"cell": {"a": 3.783, "c": 3.64}, "sites": [["Cr", "1a", 0, 0, 0], ["Fe", "1c", 0.5, 0.5, 0], ["Ru", "2e", 0, 0.5, 0.5]], "relaxed_in": "r²SCAN", "starting_structure": "a calculated one from the Alexandria database"}, "values": {"mean_charges_e": {"Cr": 0.8, "Fe": 0.27, "Ru": -0.54}, "mean_basin_volumes_Å3": {"Cr": 9.9, "Fe": 10.9, "Ru": 15.7}}, "ground_state": {"method": "r²SCAN", "program": "our DFT code", "energy_above_hull_meV_per_atom": 99, "magnetic_order": "ferrimagnetic"}, "run_times": {"this_property": ["Our DFT code, r²SCAN single point with Bader charges (4 atoms, 3,888 k-points, spin-polarised): 61 s on 4 vCPUs (AMD EPYC)."]}}